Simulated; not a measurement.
{"formula": "CsGdSiS4", "space_group": "P2_12_12_1", "property": "surface energy and band edges", "of": {"face": "(0 1 1)", "termination": "S (out of 3 S), with S at 0.30 Å, Gd at 1.17 Å, Si at 1.32 Å, 2 S (out of 3 S) at 1.80 Å and Cs at 2.34 Å beneath it as cut"}, "method": {"name": "r²SCAN+rVV10 on a slab", "program": "dft"}, "notes": ["The cut isn't flat, but goes round some atoms.", "The cut breaks 8.4 Cs–S (3.42 to 3.79 Å) and 5.0 Gd–S (2.84 to 2.99 Å) bonds per nm², for the two new faces together.", "The remaining notes are on the crystal's structure and ground state.", "The gap in r²SCAN+rVV10 is typically 20 to 30% too narrow, by our tests.", "r²SCAN+rVV10 can choose the wrong magnetic order, or give one to a crystal that really has none."], "caution": "Some of these results are doubtful; see the notes after them.", "values": {"surface_energy_J_per_m2": null, "ionisation_energy_eV": null, "electron_affinity_eV": null}, "structure": {"cell": {"a": 6.348, "b": 6.689, "c": 17.59}, "sites": [["Cs", "4a", -0.0025, 0.01, 0.032], ["Gd", "4a", 0.2076, 0.5178, 0.7279], ["Si", "4a", 0.2106, 0.0193, 0.3343], ["S", "4a", 0.0531, 0.515, 0.0939], ["S", "4a", 0.0682, 0.748, 0.8553], ["S", "4a", 0.1052, 0.2457, 0.8465], ["S", "4a", 0.1134, 0.0696, 0.2205]], "relaxed_in": "r²SCAN+rVV10", "starting_structure": "a measured one from the Crystallography Open Database", "slab": {"atoms": 56, "thickness_A": 12.5, "surface_cell": {"a": 6.35, "b": 18.82, "gamma": 90.0}}}, "ground_state": {"method": "r²SCAN+rVV10", "program": "dft", "energy_above_hull_meV_per_atom": 0, "magnetic_order": "antiferromagnetic", "kind_of_order_is_decided_in_this_method": false}, "notes_on_the_results": {"notes": ["More than 3.5 Å below the face, neighbouring atoms move 0.6 Å against each other as the slab relaxes, so it may no longer be a piece of this crystal. So its figures are unreliable, and none is given as a value.", "The slab is bare and stoichiometric. A learned potential (PET-OMat, with Tb for Gd) chose its cut and starting positions, from which r²SCAN+rVV10 relaxed it, with its middle held.", "The remaining notes are on the crystal's structure and ground state.", "Learned potentials relaxed some other structures of this formula and put them higher, and DFT didn't calculate them, so one may still be lower.", "The magnetic order is undecided, since the lowest states are too close to rank with confidence.", "The gap depends on the order: in r²SCAN+rVV10 and on the same k-points, another state, with a net moment of 3.5 μB per formula unit, has a gap that is 0.07 eV narrower."], "on_the_method": {"known_error": "None applies, since it gives no value."}}, "run_times": {"this_property": ["The learned potential PET-OMat, first guess at the structure, which DFT may not use (28 atoms): 13 s on 4 vCPUs (AMD EPYC).", "The learned potential PET-OMat, screening and relaxations of candidate slabs, 4 runs: from 78 s (at most 96 atoms, 1 face) to 6.2 min (at most 96 atoms, 13 faces) on 16 vCPUs, summing to 15 min.", "r²SCAN+rVV10 relaxation in a fixed cell, 7 runs (spin-polarised, cell with vacuum): from 33 s (56 atoms, 9 k-points, 2 steps) to 3.9 min (84 atoms, 3 k-points, 6 steps) on 16 vCPUs, summing to 12 min.", "r²SCAN+rVV10 single point, 12 runs (spin-polarised): from 8 s (28 atoms, 4 k-points, cell with vacuum) to 3.7 min (84 atoms, 8 k-points, cell with vacuum) on 16 vCPUs, summing to 18 min.", "r²SCAN+rVV10 single point with band energies, 5 runs (spin-polarised): from 9 s (28 atoms, 12 k-points, bands at 1 k-point) to 10 min (84 atoms, 8 k-points, bands at 17 k-points, cell with vacuum) on 16 vCPUs, summing to 22 min.", "HSE06 single point with band energies (28 atoms, 8 k-points, bands at 1 k-point, spin-polarised): 48 s on 32 vCPUs (Intel Xeon).", "HSE06 single point, 2 runs (spin-polarised, cell with vacuum): 80 s (28 atoms, 4 k-points) and 4.0 min (56 atoms, 2 k-points) on 16 vCPUs (Intel Xeon).", "Together these used 19 vCPU-hours.", "These runs were for 4 cuts of its faces together."]}}